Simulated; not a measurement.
{"material": "amorphous SiO₂/largely crystalline HfO₂ with an oxide layer of 75% Al and 25% P", "family": "dipole layers between amorphous silica and largely crystalline hafnia", "design": {"dopant": "Al", "codopant": "P", "share": 25}, "added_cations_1e14_per_cm2": {"Al": 5.44, "P": 1.81}, "method": "Learned potentials made this structure. NEP89 quenched the two films, and PET-MAD relaxed them, and then, with every mass set to 25 u, melted the middle of the stack at 5000 K, held it at 3200 K for 4.5 ps, cooled it to 1400 K in 9 ps and then to 100 K, and relaxed it. r²SCAN at 500 eV (PAW, Γ point, dipole correction) then relaxed it for up to 12 steps, towards 0.12 eV/Å. Atoms tagged 0 stayed where the potentials put them, and those tagged 2 moved as one body. The undoped stacks' and crystalline oxides' values were calculated beforehand in the DFT code, with the same PAW files. A threshold shift is the vacuum step of a blank, which is the same stack with a layer of HfO₂, less this stack's. In trials with P alone, no chain of bonds joined the silica to the hafnia in 3 of 16 cells. The shift of such a cell is that of two separate faces with the oxide between them, and not of a bonded gate stack.", "check_against_measurements": "This method missed its check: for six elements, differences between mean shifts were 0.32 V off, where 0.25 was allowed and predicting no change gives 0.44. That supports a large change's direction, and not its size. The other quantities are unchecked. Measured with Al alone, in other stacks: +40 mV for each 10¹⁴/cm² (Suarez-Segovia et al., IEEE Electron Device Letters), and +0.12 V for 0.56 nm of its oxide (Zheng et al., IEEE Transactions on Electron Devices, 2022). No measured shift was compared for P.", "limits": "There is no silicon channel, gate metal or fixed charge, and the layer was put at the interface by hand. The potentials have no explicit long-range electrostatics. PET-MAD's energies favour large dipoles more than r²SCAN's do, so it probably exaggerates differences between layers. The slab's free faces can set its gap. The melt's height is fixed by an assumed volume for each oxide, which the added thickness mostly repeats.", "note": "This is one small glass. Its step scatters from glass to glass by 0.6 to 1.2 V, depending on the layer, so only the mean of many is a prediction. A state's shares are as the DFT code divides it among the atoms, and another division would give other shares.", "zero_of_the_shifts": "The blank only adds HfO₂ to HfO₂, which should shift nothing, yet its vacuum step lies 0.26 ± 0.05 V from that of the stack with no layer, for an unknown cause. So the zero of these shifts is unsure by about that much, and those from the blank were mostly more negative than the measured ones.", "threshold_shift_of_all_cells_V": {"mean": 0.041, "standard_error": 0.094, "cells": 127, "mean_from_the_stack_with_no_layer": 0.302}, "r2SCAN": {"vacuum_step_hafnia_less_silica_eV": -2.644, "slab_gap_eV": 3.613, "highest_filled_state_shares": {"O": 0.95, "Si": 0.04, "Hf": 0.0, "Al": 0.0, "P": 0.0}, "lowest_empty_state_shares": {"O": 0.39, "Si": 0.0, "Hf": 0.6, "Al": 0.01, "P": 0.0}, "threshold_shift_V": 1.275, "largest_force_left_eV_per_angstrom": 0.119, "dopants": {"Al": {"effective_coordination_number": 4.34, "oxygen_bond_angstrom": 1.811, "share_of_its_oxygens_on_Si": 0.42, "share_of_its_oxygens_on_Hf": 0.54}, "P": {"effective_coordination_number": 3.98, "oxygen_bond_angstrom": 1.539, "share_of_its_oxygens_on_Si": 0.0, "share_of_its_oxygens_on_Hf": 0.75}}, "Si_O_Si_bridges": 40, "oxygens_on_one_Si": 16, "O_O_bonds": 0}, "structure_from_the_learned_potentials": {"cell_angstrom": [10.5, 10.5, 29.0], "elements": "O O Si O O O O Si Si O O Si O O O Si O O Si Si Si O O Si O O O Si O O Si Si O O O O O Si Si O O O Si Si O O Si O O Si O O O O O O O O O Si O Si Si O O O O Si Si O O Si Hf O O O Hf Hf O O O Hf O Hf O Hf Hf O O Hf Hf O O O O Hf O O O O Hf Hf O Hf Hf O O O O O O O O O Hf Hf Hf Hf O O O O O Hf O O Hf O O O O Hf O O O Hf Hf O O O Hf O O O Al O Al O O Al O O O O Al P O Al O O O Al O O O P", "tags": "1000101110101100011011011111001100111011010100010001010111100101000010001122121211112122222221222112121221121122111212221221111111121222112212211111111111111111111111", "positions_angstrom": [[9.875, 3.155, 10.198], [0.514, 7.755, 8.062], [7.578, 5.099, 6.101], [5.448, 2.96, 7.455], [10.056, 0.592, 11.154], [6.96, 9.418, 5.884], [1.478, 5.716, 12.22], [9.201, 4.612, 10.61], [2.51, 0.624, 9.421], [1.35, 4.02, 5.516], [1.162, 9.812, 13.24], [0.034, 3.964, 6.501], [1.255, 1.633, 9.307], [3.759, 9.706, 12.82], [3.249, 5.728, 5.747], [6.077, 6.374, 8.354], [7.47, 6.648, 5.527], [9.861, 5.896, 9.806], [10.242, 1.612, 9.887], [3.808, 7.034, 6.511], [6.406, 3.464, 10.562], [7.639, 4.481, 10.237], [5.039, 7.69, 5.682], [9.449, 0.505, 16.109], [0.75, 3.108, 16.778], [5.312, 0.408, 10.821], [7.06, 2.098, 9.99], [5.336, 6.904, 11.214], [6.71, 7.757, 7.788], [0.316, 5.029, 7.692], [6.61, 0.578, 9.826], [2.297, 9.574, 12.11], [4.504, 6.445, 7.885], [2.979, 3.756, 7.588], [8.656, 1.68, 15.337], [2.456, 0.217, 10.975], [9.347, 4.85, 12.22], [4.164, 3.02, 8.412], [1.164, 4.372, 15.914], [8.833, 9.103, 12.619], [4.05, 3.232, 5.264], [1.929, 6.196, 9.603], [5.555, 2.891, 5.848], [8.639, 0.035, 11.745], [9.461, 0.794, 8.695], [3.743, 1.508, 8.82], [9.966, 0.881, 7.165], [4.992, 8.446, 10.882], [0.534, 10.145, 6.853], [2.902, 4.169, 5.996], [2.411, 9.718, 8.592], [6.057, 6.299, 9.92], [6.595, 4.036, 5.336], [6.374, 3.382, 12.19], [0.008, 2.388, 6.888], [7.709, 10.088, 10.507], [6.416, 6.827, 12.397], [3.905, 6.178, 11.438], [2.059, 8.136, 11.404], [0.559, 6.25, 8.703], [9.084, 4.483, 5.935], [5.113, 9.697, 11.906], [1.488, 8.949, 7.506], [4.93, 3.66, 9.779], [8.576, 0.774, 6.355], [6.12, 1.372, 5.673], [6.996, 5.216, 7.636], [7.029, 0.372, 6.61], [2.34, 6.537, 11.164], [2.605, 8.134, 6.62], [6.599, 0.377, 8.234], [6.583, 7.89, 6.163], [2.37, 10.182, 16.471], [2.734, 4.356, 15.472], [6.546, 5.591, 23.728], [1.627, 0.343, 21.922], [4.266, 3.837, 19.643], [2.738, 9.09, 22.204], [8.247, 1.922, 20.066], [9.404, 3.842, 21.724], [3.003, 2.12, 20.162], [4.061, 5.289, 16.568], [5.505, 5.467, 19.97], [9.416, 3.88, 19.623], [4.104, 2.093, 23.692], [0.016, 7.259, 16.058], [0.152, 0.34, 23.309], [4.157, 0.344, 21.728], [9.353, 2.093, 23.684], [2.741, 2.093, 22.213], [7.988, 5.59, 22.2], [9.351, 5.596, 23.68], [6.548, 9.086, 23.729], [2.643, 3.913, 18.31], [1.295, 2.091, 23.736], [5.403, 0.338, 23.313], [4.155, 3.84, 21.729], [5.293, 4.407, 17.782], [0.332, 9.156, 19.52], [6.874, 3.839, 21.921], [4.301, 7.168, 19.63], [5.401, 7.338, 23.306], [5.43, 6.135, 15.413], [5.402, 3.839, 23.314], [7.99, 2.09, 22.206], [9.472, 9.528, 15.309], [0.229, 5.482, 19.428], [1.624, 3.841, 21.923], [5.445, 2.218, 19.545], [0.165, 4.912, 14.78], [9.402, 7.34, 21.717], [6.874, 0.34, 21.919], [8.199, 5.748, 19.887], [5.97, 7.351, 18.432], [7.018, 1.893, 18.362], [0.149, 3.841, 23.312], [5.956, 9.106, 17.479], [2.738, 5.593, 22.206], [1.294, 5.594, 23.73], [9.406, 0.345, 21.721], [4.06, 9.337, 17.509], [4.152, 7.338, 21.722], [6.547, 2.087, 23.732], [4.061, 0.433, 19.528], [7.817, 3.76, 18.372], [0.177, 2.212, 19.27], [9.645, 0.21, 19.604], [3.263, 6.539, 17.922], [6.097, 10.068, 15.686], [10.321, 7.3, 13.986], [2.614, 0.92, 18.073], [0.149, 7.34, 23.304], [9.409, 7.6, 17.626], [1.621, 7.341, 21.912], [4.104, 9.089, 23.679], [7.988, 9.09, 22.198], [7.426, 2.7, 13.738], [2.894, 5.658, 20.134], [6.872, 7.34, 21.911], [1.296, 9.088, 23.729], [9.586, 7.527, 19.568], [9.353, 9.092, 23.674], [4.103, 5.594, 23.684], [1.039, 5.705, 16.959], [1.59, 2.4, 18.184], [3.449, 9.056, 20.074], [1.83, 5.516, 18.638], [0.555, 0.558, 16.495], [8.666, 0.479, 17.688], [0.065, 5.658, 13.175], [5.779, 1.735, 14.34], [3.817, 0.65, 15.413], [8.144, 1.237, 12.674], [1.558, 8.403, 16.157], [7.258, 8.101, 13.204], [6.992, 5.915, 15.411], [7.598, 7.197, 14.757], [10.206, 9.048, 13.745], [5.669, 1.731, 16.797], [6.045, 10.44, 18.877], [7.455, 5.899, 16.869], [6.803, 5.459, 18.572], [8.329, 9.107, 20.035], [7.334, 4.608, 14.709], [6.301, 9.517, 12.965], [5.329, 0.912, 15.53]]}, "structure_after_r2SCAN": {"cell_angstrom": [10.5, 10.5, 29.0], "elements": "O O Si O O O O Si Si O O Si O O O Si O O Si Si Si O O Si O O O Si O O Si Si O O O O O Si Si O O O Si Si O O Si O O Si O O O O O O O O O Si O Si Si O O O O Si Si O O Si Hf O O O Hf Hf O O O Hf O Hf O Hf Hf O O Hf Hf O O O O Hf O O O O Hf Hf O Hf Hf O O O O O O O O O Hf Hf Hf Hf O O O O O Hf O O Hf O O O O Hf O O O Hf Hf O O O Hf O O O Al O Al O O Al O O O O Al P O Al O O O Al O O O P", "tags": "1000101110101100011011011111001100111011010100010001010111100101000010001122121211112122222221222112121221121122111212221221111111121222112212211111111111111111111111", "positions_angstrom": [[9.894, 3.159, 10.174], [0.514, 7.755, 8.062], [7.578, 5.099, 6.101], [5.448, 2.96, 7.455], [10.089, 0.606, 11.133], [6.96, 9.418, 5.884], [1.472, 5.718, 12.187], [9.203, 4.605, 10.567], [2.517, 0.624, 9.41], [1.35, 4.02, 5.516], [1.245, 9.886, 13.269], [0.034, 3.964, 6.501], [1.269, 1.638, 9.285], [3.806, 9.683, 12.782], [3.249, 5.728, 5.747], [6.077, 6.374, 8.354], [7.47, 6.648, 5.527], [9.868, 5.904, 9.808], [10.262, 1.619, 9.861], [3.808, 7.034, 6.511], [6.414, 3.493, 10.502], [7.658, 4.488, 10.156], [5.039, 7.69, 5.682], [9.486, 0.568, 16.008], [0.674, 3.213, 16.653], [5.32, 0.439, 10.801], [7.073, 2.118, 9.969], [5.343, 6.926, 11.198], [6.71, 7.757, 7.788], [0.316, 5.029, 7.692], [6.611, 0.604, 9.808], [2.335, 9.596, 12.098], [4.504, 6.445, 7.885], [2.979, 3.756, 7.588], [8.7, 1.749, 15.249], [2.471, 0.234, 10.967], [9.323, 4.829, 12.185], [4.164, 3.02, 8.412], [1.115, 4.469, 15.792], [8.859, 9.152, 12.554], [4.05, 3.232, 5.264], [1.937, 6.217, 9.594], [5.555, 2.891, 5.848], [8.651, 0.073, 11.686], [9.461, 0.794, 8.695], [3.743, 1.508, 8.82], [9.966, 0.881, 7.165], [5.034, 8.467, 10.825], [0.534, 10.145, 6.853], [2.902, 4.169, 5.996], [2.411, 9.718, 8.592], [6.046, 6.274, 9.922], [6.595, 4.036, 5.336], [6.397, 3.445, 12.128], [0.008, 2.388, 6.888], [7.716, 10.111, 10.47], [6.431, 6.867, 12.378], [3.902, 6.236, 11.458], [2.032, 8.157, 11.418], [0.559, 6.25, 8.703], [9.084, 4.483, 5.935], [5.149, 9.709, 11.86], [1.488, 8.949, 7.506], [4.926, 3.673, 9.766], [8.576, 0.774, 6.355], [6.12, 1.372, 5.673], [6.996, 5.216, 7.636], [7.029, 0.372, 6.61], [2.337, 6.565, 11.15], [2.605, 8.134, 6.62], [6.599, 0.377, 8.234], [6.583, 7.89, 6.163], [2.406, 10.21, 16.313], [2.667, 4.424, 15.303], [6.597, 5.651, 23.55], [1.678, 0.403, 21.744], [4.274, 3.882, 19.45], [2.789, 9.15, 22.026], [8.284, 1.975, 19.894], [9.454, 3.901, 21.546], [3.04, 2.17, 19.99], [4.047, 5.319, 16.378], [5.509, 5.517, 19.787], [9.451, 3.929, 19.44], [4.154, 2.153, 23.514], [-0.003, 7.308, 15.904], [0.202, 0.399, 23.131], [4.208, 0.403, 21.55], [9.403, 2.152, 23.505], [2.792, 2.152, 22.035], [8.039, 5.65, 22.022], [9.402, 5.655, 23.501], [6.598, 9.146, 23.55], [2.635, 3.95, 18.131], [1.346, 2.151, 23.558], [5.453, 0.397, 23.135], [4.205, 3.9, 21.551], [5.277, 4.448, 17.603], [0.36, 9.191, 19.344], [6.924, 3.898, 21.743], [4.313, 7.239, 19.44], [5.452, 7.398, 23.128], [5.46, 6.191, 15.292], [5.452, 3.899, 23.136], [8.04, 2.15, 22.028], [9.518, 9.599, 15.21], [0.256, 5.539, 19.275], [1.675, 3.901, 21.745], [5.472, 2.28, 19.371], [0.072, 5.056, 14.722], [9.452, 7.399, 21.539], [6.925, 0.399, 21.741], [8.22, 5.794, 19.743], [6.007, 7.432, 18.306], [7.044, 1.951, 18.198], [0.2, 3.9, 23.134], [6.02, 9.177, 17.348], [2.789, 5.652, 22.028], [1.344, 5.653, 23.552], [9.456, 0.404, 21.543], [4.115, 9.401, 17.37], [4.203, 7.398, 21.544], [6.597, 2.147, 23.554], [4.097, 0.488, 19.344], [7.824, 3.82, 18.23], [0.211, 2.255, 19.115], [9.688, 0.257, 19.434], [3.307, 6.577, 17.737], [6.142, 10.107, 15.548], [10.337, 7.384, 13.841], [2.665, 0.989, 17.885], [0.2, 7.4, 23.126], [9.388, 7.666, 17.467], [1.671, 7.401, 21.734], [4.155, 9.148, 23.501], [8.039, 9.149, 22.02], [7.469, 2.77, 13.635], [2.914, 5.721, 19.954], [6.923, 7.4, 21.733], [1.346, 9.147, 23.55], [9.607, 7.58, 19.395], [9.404, 9.151, 23.496], [4.153, 5.653, 23.506], [1.048, 5.797, 16.839], [1.577, 2.428, 17.97], [3.455, 9.118, 19.907], [1.854, 5.562, 18.475], [0.582, 0.635, 16.446], [8.67, 0.504, 17.549], [0.026, 5.726, 13.081], [5.825, 1.772, 14.199], [3.858, 0.67, 15.256], [8.162, 1.289, 12.595], [1.556, 8.443, 16.058], [7.309, 8.148, 13.132], [7.019, 5.97, 15.309], [7.658, 7.252, 14.688], [10.248, 9.13, 13.647], [5.683, 1.759, 16.651], [6.082, 10.496, 18.758], [7.466, 5.937, 16.764], [6.812, 5.514, 18.436], [8.363, 9.165, 19.869], [7.364, 4.666, 14.614], [6.345, 9.552, 12.908], [5.366, 0.942, 15.376]]}, "run_times": ["melt and quench of 2 cells with the learned potential PET-MAD, 64 runs (166 atoms): 2,057 to 5,194 s each on 4 vCPUs (AMD EPYC, Intel Xeon).", "r²SCAN relaxation, 127 runs (166 atoms): 99 to 726 s each on 16 vCPUs (AMD EPYC, Intel Xeon).", "HSE06 single point, 4 runs (166 atoms): 439 to 823 s each on 16 vCPUs (AMD EPYC, Intel Xeon)."]}